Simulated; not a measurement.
{"material": "Pt₇Cu on Ge(110)", "family": "metallic compounds on silicon and germanium", "design": {"semiconductor": "Ge", "face": "(110)", "contact": "Pt7Cu"}, "name": "Pt₇Cu on Ge(110)", "semiconductor": "Ge", "semiconductor_face": "(110)", "contact": "Pt7Cu", "contact_structure": "relaxed from COD 9017665", "contact_space_group": "Fm-3m", "spin": "none, so any magnetic order is left out", "terminating_element": null, "segregated_element": null, "method": "Periodic cells of alternating semiconductor and contact, each with two interfaces and its own orientation of the contact, which takes the strain. The learned potential PET-MAD chose each cell's endings and arrangement. Our DFT code then relaxed all but the semiconductor's middle in r²SCAN (PAW, 480 eV). A barrier joins r²SCAN's Fermi level to the bulk's HSE06 band edges through the electrostatic potential in that middle, with spin–orbit coupling in the valence edge. It and the interface energy are means of the cell's two interfaces. The interface energy is against the bulk semiconductor and the strained contact, whose strain energy is the learned potential's, at the chemical potentials given, which are in the middle of any range that is left free, and against the pure element for any added atoms. That with no reservoir has each cell at the potentials that favour it least, of those that the two crystals allow. A relaxation has settled once its forces are under 0.12 eV/Å and the next step promises under 0.03 eV, or once they are under 0.35 eV/Å and two steps have gained under 0.03 eV.", "check_against_measurements": {"summary": "This method failed its comparison with measurements on such contacts. Against published barriers of 12 compound contacts on Si and Ge, half of them sputtered nitrides and most with one reading, it was 0.30 eV off (root mean square). The difference between two contacts was 0.36 eV off, which is worse than the 0.26 eV of predicting none, and had the right sign in only 7 of 18 pairs that differ by 0.2 eV or more. Three of the nitrides, including the worst miss, had an amorphous layer at the interface, which the calculation lacks, but it fails without them too. SiGe and interface energies are unchecked. So these values are this method's, and aren't known to be a real contact's.", "properties": {}}, "known_limit": "In the comparison with measurements, six of the seven contacts on Ge whose electron barriers were calculated under 0.35 eV measure 0.49 to 0.60 eV. So a low calculated electron barrier on Ge, or a high one for holes, is probably not a real contact's.", "notes": ["every interface is clean and at 0 K; the search lets the outer 3 to 4 Å of each crystal mix, which for a reactive metal can take up most or all of the contact, as that may be only 11 Å thick", "the search is short and can miss the lowest arrangement, and the barriers have no image lowering or band bending", "the k-mesh is shifted to leave out the zone's centre, so states at a band's very edge aren't sampled; a negative barrier means that the Fermi level lies in the band, and its size is rough", "VASP supplied the band edges' small steps from the k-mesh to the true extrema, and the spin–orbit shift"], "caution": "Some of these results are doubtful; see the notes after them.", "electron_barrier_eV": 0.78, "hole_barrier_eV": -0.13, "hse06_band_gap_eV": 0.65, "interface_energy_J_per_m2": -1.39, "interface_energy_with_no_reservoir_J_per_m2": -1.28, "values_are": "means over the cells", "cells_without_a_result": 0, "barrier_standard_error_eV": 0.14, "barrier_standard_error_is": "from the 0.14 eV by which such a contact's cells usually scatter", "chemical_potentials_against_the_elements_eV": {"Ge": 0.0, "Pt": -0.05, "Cu": -0.36}, "cells": [{"contact_face": "(110)", "contact_strains_percent": [2.8, 2.8], "area_angstrom2": 45.6, "formula": "Cu4Ge52Pt40", "electron_barrier_eV": 0.78, "hole_barrier_eV": -0.13, "interface_energy_J_per_m2": -1.39, "rough_electron_barriers_at_the_semiconductors_upper_and_lower_faces_from_the_field_in_its_middle_eV": [0.71, 0.85], "k_mesh": [6, 4, 1], "largest_force_eV_per_angstrom": 0.107, "relaxation_settled": true, "thickest_mixed_layer_angstrom": 6.7, "contact_atoms": 44, "contact_atoms_over_3.6_angstrom_from_the_semiconductors": 13, "structure_from_the_learned_potential": {"lattice_angstrom": [[0.0, 5.676, 0.0], [-8.027, 0.0, 0.0], [4.856, -0.943, 39.818]], "species": ["Ge", "Pt", "Pt", "Pt", "Pt", "Ge", "Ge", "Ge", "Pt", "Pt", "Pt", "Pt", "Pt", "Ge", "Ge", "Ge", "Ge", "Pt", "Pt", "Pt", "Ge", "Ge", "Ge", "Ge", "Ge", "Ge", "Ge", "Ge", "Ge", "Ge", "Ge", "Ge", "Ge", "Ge", "Ge", "Ge", "Ge", "Ge", "Ge", "Ge", "Ge", "Ge", "Ge", "Ge", "Ge", "Ge", "Ge", "Ge", "Ge", "Ge", "Ge", "Ge", "Ge", "Ge", "Ge", "Ge", "Ge", "Ge", "Pt", "Ge", "Ge", "Pt", "Pt", "Ge", "Ge", "Pt", "Pt", "Ge", "Ge", "Pt", "Pt", "Cu", "Pt", "Pt", "Pt", "Pt", "Pt", "Cu", "Pt", "Pt", "Pt", "Pt", "Pt", "Pt", "Pt", "Cu", "Pt", "Pt", "Pt", "Pt", "Pt", "Pt", "Pt", "Cu", "Pt", "Pt"], "cartesian_positions_angstrom": [[-4.018, 5.977, -17.029], [-8.091, 2.577, -16.859], [-7.958, 5.421, -16.672], [-3.897, 3.656, -16.241], [-5.751, 1.526, -15.808], [-6.209, 4.046, -15.42], [-1.651, 3.799, -15.438], [-8.085, 1.426, -14.707], [-3.985, 1.705, -13.821], [-0.168, 4.918, -13.719], [-6.578, 2.716, -13.157], [-4.427, 4.561, -13.531], [-1.511, 2.595, -13.083], [-2.286, 5.894, -12.852], [-6.168, 5.963, -12.564], [-4.276, 2.817, -11.652], [-8.038, 3.242, -11.14], [-2.571, 4.401, -10.97], [-6.084, 1.504, -10.394], [-1.937, 1.564, -10.319], [-0.051, 5.572, -9.955], [-4.034, 0.264, -9.749], [-6.042, 2.743, -8.167], [-1.993, 2.761, -8.142], [-4.035, 4.201, -7.981], [-8.019, 4.204, -7.921], [-6.02, 1.419, -6.02], [-2.007, 1.419, -6.02], [-4.013, 0.0, -6.02], [0.0, 0.0, -6.02], [-4.013, 4.257, -4.013], [0.0, 4.257, -4.013], [-2.007, 2.838, -4.013], [-6.02, 2.838, -4.013], [-2.007, 1.419, -2.007], [-6.02, 1.419, -2.007], [0.0, 0.0, -2.007], [-4.013, 0.0, -2.007], [0.0, 4.257, 0.0], [-4.013, 4.257, 0.0], [-6.02, 2.838, 0.0], [-2.007, 2.838, 0.0], [-6.02, 1.419, 2.007], [-2.007, 1.419, 2.007], [-4.013, 0.0, 2.007], [0.0, 0.0, 2.007], [-4.013, 4.257, 4.013], [0.0, 4.257, 4.013], [-2.007, 2.838, 4.013], [-6.02, 2.838, 4.013], [-2.007, 1.419, 6.02], [-6.02, 1.419, 6.02], [0.0, 0.0, 6.02], [-4.013, 0.0, 6.02], [-6.103, 2.864, 7.996], [-1.948, 2.784, 8.068], [-3.996, 4.114, 7.904], [-0.03, 4.409, 8.2], [-2.252, 1.535, 10.119], [-3.991, -0.211, 9.911], [-5.961, 1.331, 9.926], [-8.039, 5.566, 10.441], [-4.537, 3.297, 11.118], [-0.883, 3.322, 11.052], [-6.421, 4.545, 12.053], [-6.987, 2.014, 12.068], [-2.526, 5.061, 12.09], [-3.251, 1.753, 12.489], [-0.649, 0.458, 13.325], [-5.053, 5.978, 13.473], [-1.277, 2.965, 13.507], [-5.111, 3.118, 13.764], [0.774, 4.544, 14.589], [-3.124, 4.56, 14.858], [0.861, 1.708, 14.905], [-3.185, 1.696, 14.989], [-5.201, 3.163, 16.345], [-1.144, 0.26, 16.129], [-5.174, 0.292, 16.263], [-1.148, 3.165, 16.244], [-3.163, 4.562, 17.596], [0.837, 1.738, 17.61], [-3.155, 1.728, 17.638], [0.834, 4.593, 17.524], [-1.146, 0.311, 18.897], [-5.203, 3.161, 19.0], [-1.139, 3.155, 18.951], [-5.192, 0.294, 18.962], [0.855, 1.736, 20.358], [-3.157, 4.535, 20.314], [0.819, 4.566, 20.347], [-3.167, 1.706, 20.279], [-5.153, 3.122, 21.649], [-1.233, 0.295, 21.493], [-5.212, 0.268, 21.721], [-1.105, 3.087, 21.708]]}, "structure_relaxed_in_r2scan": {"lattice_angstrom": [[0.0, 5.676, 0.0], [-8.027, 0.0, 0.0], [4.824, -0.82, 39.793]], "species": ["Ge", "Pt", "Pt", "Pt", "Pt", "Ge", "Ge", "Ge", "Pt", "Pt", "Pt", "Pt", "Pt", "Ge", "Ge", "Ge", "Ge", "Pt", "Pt", "Pt", "Ge", "Ge", "Ge", "Ge", "Ge", "Ge", "Ge", "Ge", "Ge", "Ge", "Ge", "Ge", "Ge", "Ge", "Ge", "Ge", "Ge", "Ge", "Ge", "Ge", "Ge", "Ge", "Ge", "Ge", "Ge", "Ge", "Ge", "Ge", "Ge", "Ge", "Ge", "Ge", "Ge", "Ge", "Ge", "Ge", "Ge", "Ge", "Pt", "Ge", "Ge", "Pt", "Pt", "Ge", "Ge", "Pt", "Pt", "Ge", "Ge", "Pt", "Pt", "Cu", "Pt", "Pt", "Pt", "Pt", "Pt", "Cu", "Pt", "Pt", "Pt", "Pt", "Pt", "Pt", "Pt", "Cu", "Pt", "Pt", "Pt", "Pt", "Pt", "Pt", "Pt", "Cu", "Pt", "Pt"], "cartesian_positions_angstrom": [[-3.936, 6.068, -17.008], [-8.103, 2.501, -16.874], [-7.954, 5.309, -16.715], [-3.884, 3.726, -16.307], [-5.741, 1.488, -15.793], [-6.215, 4.023, -15.473], [-1.676, 3.671, -15.394], [-8.05, 1.332, -14.747], [-3.997, 1.748, -13.741], [-0.192, 4.846, -13.732], [-6.556, 2.696, -13.194], [-4.493, 4.581, -13.598], [-1.447, 2.463, -13.089], [-2.336, 5.833, -12.97], [-6.226, 5.933, -12.565], [-4.302, 2.897, -11.63], [-7.997, 3.265, -11.172], [-2.478, 4.396, -11.053], [-6.063, 1.509, -10.398], [-1.91, 1.558, -10.289], [-0.03, 5.59, -9.954], [-3.983, 0.239, -9.781], [-6.039, 2.734, -8.181], [-2.01, 2.769, -8.139], [-4.05, 4.209, -7.963], [-8.027, 4.201, -7.923], [-6.02, 1.419, -6.02], [-2.007, 1.419, -6.02], [-4.013, 0.0, -6.02], [0.0, 0.0, -6.02], [-4.013, 4.257, -4.013], [0.0, 4.257, -4.013], [-2.007, 2.838, -4.013], [-6.02, 2.838, -4.013], [-2.007, 1.419, -2.007], [-6.02, 1.419, -2.007], [0.0, 0.0, -2.007], [-4.013, 0.0, -2.007], [0.0, 4.257, 0.0], [-4.013, 4.257, 0.0], [-6.02, 2.838, 0.0], [-2.007, 2.838, 0.0], [-6.02, 1.419, 2.007], [-2.007, 1.419, 2.007], [-4.013, 0.0, 2.007], [0.0, 0.0, 2.007], [-4.013, 4.257, 4.013], [0.0, 4.257, 4.013], [-2.007, 2.838, 4.013], [-6.02, 2.838, 4.013], [-2.007, 1.419, 6.02], [-6.02, 1.419, 6.02], [0.0, 0.0, 6.02], [-4.013, 0.0, 6.02], [-6.116, 2.854, 7.997], [-1.94, 2.791, 8.073], [-3.993, 4.107, 7.899], [-0.032, 4.411, 8.199], [-2.236, 1.507, 10.103], [-3.972, -0.212, 9.927], [-5.944, 1.329, 9.952], [-8.015, 5.544, 10.432], [-4.519, 3.294, 11.09], [-0.908, 3.313, 11.056], [-6.4, 4.525, 12.044], [-6.988, 1.993, 12.087], [-2.524, 5.089, 12.108], [-3.273, 1.767, 12.504], [-0.651, 0.468, 13.377], [-5.075, 5.96, 13.501], [-1.262, 2.987, 13.518], [-5.134, 3.119, 13.762], [0.755, 4.565, 14.635], [-3.122, 4.591, 14.854], [0.879, 1.739, 14.942], [-3.212, 1.738, 14.975], [-5.184, 3.176, 16.351], [-1.154, 0.312, 16.175], [-5.159, 0.306, 16.255], [-1.134, 3.191, 16.249], [-3.149, 4.583, 17.577], [0.854, 1.736, 17.62], [-3.118, 1.743, 17.605], [0.861, 4.601, 17.535], [-1.13, 0.319, 18.89], [-5.198, 3.162, 18.962], [-1.139, 3.153, 18.96], [-5.185, 0.296, 18.936], [0.858, 1.729, 20.371], [-3.15, 4.555, 20.272], [0.791, 4.565, 20.36], [-3.186, 1.718, 20.237], [-5.17, 3.138, 21.576], [-1.253, 0.305, 21.484], [-5.179, 0.281, 21.642], [-1.135, 3.06, 21.654]]}}], "notes_on_the_results": {"notes": ["at hole barriers under 0.02 eV the Fermi level is inside r²SCAN's own valence band, whose holes may hold the barrier up", "in its cell the two crystals have mixed, so the interface isn't abrupt: the barrier there is that of the mixed layer found, and not of the contact's own crystal and face, and the interface energy includes the heat of that reaction, as far as this thin cell and short search let it go", "the search could add or remove atoms at the chemical potentials given, as if from a reservoir, and the interface energy includes what that gained; had the two crystals been their only source, with pure elements left over, the same cells would give −1.28 J/m², or less if those elements reacted in turn"]}, "run_times": ["structure search with the learned potential PET-MAD, 3 runs (96 to 202 atoms): 550 to 1,138 s each on 16 vCPUs (AMD EPYC).", "r²SCAN relaxation in our DFT code (96 atoms): 118 s on 16 vCPUs (Intel Xeon).", "r²SCAN single point in our DFT code (96 atoms): 693 s on 16 vCPUs (AMD EPYC)."]}